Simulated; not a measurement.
{"material": "amorphous Ge₀.₈Sc₀.₂O₁.₉ on GaN", "family": "amorphous insulators on GaN and silicon carbide", "design": {"channel": "GaN", "host": "Ge", "guest": "Sc", "share": 0.2, "nitrogen": 0}, "what": "one cell of amorphous Ge₀.₈Sc₀.₂O₁.₉", "formula": "Sc8Ge32O76", "method": "Quenched from the melt with the learned potential PET-MAD, which also gave the vibrations, and relaxed with its cell in r²SCAN (our DFT code). The gap with vibrations is from one snapshot, so its difference from the gap at rest is noisy. A gap is at Γ. It passes over one filled level for every 20 anions, and up to as many empty ones that are spread over fewer than ten atoms. The optical permittivity is from r²SCAN in VASP.", "check_against_measurements": {"summary": "Barriers for holes were compared with 18 photoemission values from three groups, mostly of simple oxides on GaN. A change of insulator within one group's values was 0.63 eV off, against 1.03 eV for predicting no change, but among the metal oxides alone it was hardly better than predicting no change. Barriers for electrons failed the same check (1.6 eV off, no better than no change), and oxynitrides, the interface's own dipole and the other properties are unchecked.", "properties": {"barrier for holes": {"bar": "missed, with an error in a change of 0.63 eV, where 0.5 was allowed and predicting no change gives 1.03", "least_change_taken_as_resolved": "0.65 eV"}}, "failed": {"barrier for electrons": "an error in a change of 1.63 eV, against a bar of 0.50 and 1.60 for predicting no change"}}, "known_limit": "Against 12 measured cases on GaN and SiC, ten of this method's conduction edges were within about 0.8 eV, as often high as low. MgO's was about 3 eV too low, and that of an oxide of Al and Ti 1.5 eV too high. So a change in the barrier for electrons between insulators was no better than predicting none.", "caveats": ["By our own rule, a cell is partly crystallised if its cations' strongest Bragg peak is over half a perfect crystal's. Glassy ones have 0.15 to 0.4 of it, and some lie between.", "The hybrid's gaps of these glasses can miss those of real films by about 2 eV either way. Silica's is 9.9 eV against a measured 8.9 (Afanas'ev and Stesmans, 2000), and MgO's barriers on GaN are 2.3 eV for holes and 0.1 for electrons, against a measured 1.2 and 2.8 (Supardan and colleagues, 2019)."], "quench_ps": 14.7, "partly_crystallised": false, "density_g_cm3": 3.553, "optical_permittivity_zz": 2.795, "gap_ev": {"r2scan": 3.569, "hse06": 4.72, "dielectric_dependent_pbe0": 6.58, "dielectric_dependent_pbe0_with_vibrations": 6.174}, "cations": {"Ge": {"anions_around": 4.125, "median_bond_angstrom": 1.755}, "Sc": {"anions_around": 5.375, "median_bond_angstrom": 2.084}}, "largest_force_left_ev_angstrom": 0.042, "structure_from_learned_potential": {"lattice_angstrom": [[12.154, 0.0, 0.0], [0.0, 12.154, 0.0], [0.0, 0.0, 12.154]], "sites_fractional": [["O", 0.9498, 0.1467, 0.3269], ["Sc", 0.9513, 0.5242, 0.5184], ["O", 0.0409, 0.1653, 0.115], ["Ge", 0.8223, 0.4198, 0.727], ["Ge", 0.1666, 0.8187, 0.7785], ["O", 0.7167, 0.37, 0.6425], ["O", 0.9534, 0.5958, 0.3532], ["Ge", 0.0491, 0.7107, 0.3985], ["Ge", 0.4182, 0.8919, 0.4577], ["O", 0.4912, 0.9665, 0.5508], ["O", 0.9557, 0.577, 0.1002], ["O", 0.9032, 0.8877, 0.5782], ["O", 0.1199, 0.5088, 0.6162], ["O", 0.438, 0.6793, 0.881], ["Ge", 0.3812, 0.1342, 0.117], ["O", 0.9819, 0.6861, 0.5346], ["O", 0.2154, 0.2292, 0.4402], ["Ge", 0.022, 0.0778, 0.228], ["O", 0.6444, 0.2516, 0.1235], ["O", 0.0954, 0.0434, 0.5472], ["O", 0.7547, 0.2203, 0.4569], ["Sc", 0.6295, 0.4838, 0.28], ["O", 0.8366, 0.2277, 0.9998], ["Ge", 0.4839, 0.0733, 0.6469], ["O", 0.8475, 0.4109, 0.4565], ["O", 0.584, 0.0987, 0.3473], ["Ge", 0.719, 0.3566, 0.4993], ["Ge", 0.6232, 0.6421, 0.6887], ["O", 0.4958, 0.0445, 0.1308], ["Ge", 0.087, 0.8366, 0.1557], ["O", 0.987, 0.9444, 0.1759], ["Ge", 0.6557, 0.1171, 0.4713], ["Ge", 0.1625, 0.5542, 0.749], ["O", 0.8796, 0.5434, 0.6705], ["O", 0.7395, 0.7133, 0.7407], ["Ge", 0.5453, 0.9954, 0.2563], ["O", 0.6636, 0.6141, 0.9632], ["O", 0.1503, 0.2698, 0.6912], ["O", 0.4758, 0.7484, 0.1024], ["O", 0.7475, 0.767, 0.4978], ["Sc", 0.2174, 0.1666, 0.593], ["O", 0.2752, 0.0814, 0.0339], ["Sc", 0.7952, 0.9, 0.1874], ["O", 0.7649, 0.0477, 0.1365], ["Ge", 0.1828, 0.919, 0.5001], ["O", 0.1333, 0.8831, 0.6474], ["Ge", 0.9692, 0.1737, 0.9924], ["Ge", 0.2496, 0.1252, 0.3504], ["O", 0.6346, 0.5931, 0.5524], ["O", 0.3134, 0.4738, 0.4501], ["O", 0.4294, 0.9196, 0.3131], ["O", 0.5221, 0.4384, 0.1708], ["Ge", 0.6311, 0.6981, 0.4548], ["Ge", 0.467, 0.7864, 0.9677], ["O", 0.0493, 0.7762, 0.0299], ["O", 0.3538, 0.1215, 0.6682], ["O", 0.0933, 0.4585, 0.8305], ["O", 0.5134, 0.7333, 0.6888], ["O", 0.0607, 0.4038, 0.45], ["Ge", 0.0053, 0.9672, 0.6385], ["O", 0.9462, 0.0687, 0.7247], ["O", 0.1698, 0.621, 0.4306], ["O", 0.5139, 0.7806, 0.4448], ["O", 0.5654, 0.3869, 0.9431], ["O", 0.3868, 0.9046, 0.9501], ["O", 0.2961, 0.8225, 0.4928], ["O", 0.0726, 0.7337, 0.2524], ["O", 0.2192, 0.8803, 0.1203], ["O", 0.3731, 0.6661, 0.3275], ["Ge", 0.1776, 0.4736, 0.4851], ["Ge", 0.7231, 0.1553, 0.0543], ["Ge", 0.2581, 0.943, 0.9955], ["O", 0.3503, 0.1614, 0.2565], ["O", 0.0538, 0.2439, 0.9032], ["O", 0.7204, 0.9983, 0.5156], ["O", 0.0824, 0.8541, 0.4236], ["O", 0.8523, 0.8944, 0.3382], ["O", 0.9302, 0.3259, 0.7184], ["Ge", 0.6314, 0.9852, 0.8692], ["Ge", 0.3252, 0.6282, 0.4533], ["Ge", 0.9147, 0.5201, 0.2272], ["Sc", 0.4937, 0.7506, 0.2585], ["O", 0.6313, 0.8816, 0.2392], ["O", 0.7754, 0.5022, 0.2248], ["O", 0.2983, 0.5655, 0.7833], ["O", 0.7765, 0.4379, 0.8601], ["O", 0.5459, 0.0112, 0.761], ["O", 0.6183, 0.6478, 0.3209], ["O", 0.1642, 0.9176, 0.8856], ["O", 0.9753, 0.8665, 0.7739], ["O", 0.4189, 0.2554, 0.0535], ["O", 0.5727, 0.1669, 0.5795], ["O", 0.5981, 0.8556, 0.9311], ["Ge", 0.3839, 0.6801, 0.7373], ["Ge", 0.0588, 0.3241, 0.7844], ["Ge", 0.8071, 0.8948, 0.47], ["Sc", 0.7348, 0.7451, 0.9131], ["O", 0.9729, 0.3901, 0.2382], ["O", 0.9498, 0.0325, 0.9569], ["O", 0.7681, 0.933, 0.8417], ["O", 0.8922, 0.6833, 0.8857], ["O", 0.5873, 0.5246, 0.7618], ["O", 0.0957, 0.6874, 0.7669], ["O", 0.1531, 0.0471, 0.2797], ["Ge", 0.9318, 0.695, 0.0246], ["Ge", 0.9053, 0.9803, 0.834], ["O", 0.3474, 0.6329, 0.5929], ["O", 0.6434, 0.1061, 0.9422], ["Ge", 0.6445, 0.4928, 0.8912], ["Sc", 0.9101, 0.708, 0.7089], ["Ge", 0.5363, 0.3373, 0.0749], ["Sc", 0.9497, 0.3044, 0.3666], ["O", 0.6142, 0.4007, 0.4183], ["O", 0.818, 0.7801, 0.0666], ["O", 0.286, 0.0219, 0.4556], ["O", 0.3039, 0.8008, 0.749]]}, "structure_after_r2scan": {"lattice_angstrom": [[12.447, -0.391, -0.0], [-0.391, 12.308, -0.094], [-0.0, -0.094, 11.91]], "sites_fractional": [["O", 0.9555, 0.1455, 0.3402], ["Sc", 0.9516, 0.5218, 0.523], ["O", 0.0217, 0.1716, 0.1177], ["Ge", 0.8252, 0.413, 0.7397], ["Ge", 0.1797, 0.808, 0.7779], ["O", 0.7198, 0.3584, 0.6557], ["O", 0.9623, 0.5839, 0.3603], ["Ge", 0.0506, 0.7114, 0.4078], ["Ge", 0.429, 0.8987, 0.4552], ["O", 0.5013, 0.0018, 0.5249], ["O", 0.9335, 0.5754, 0.1053], ["O", 0.9385, 0.9142, 0.5268], ["O", 0.1078, 0.5064, 0.6152], ["O", 0.4183, 0.6686, 0.8815], ["Ge", 0.3883, 0.1289, 0.118], ["O", 0.9821, 0.6884, 0.5425], ["O", 0.2336, 0.2303, 0.4479], ["Ge", 0.0217, 0.0852, 0.233], ["O", 0.6544, 0.2588, 0.1053], ["O", 0.1271, 0.039, 0.5689], ["O", 0.7597, 0.2225, 0.4538], ["Sc", 0.6205, 0.4869, 0.2991], ["O", 0.837, 0.2177, 0.9716], ["Ge", 0.4927, 0.0848, 0.6461], ["O", 0.841, 0.4138, 0.4679], ["O", 0.6086, 0.0926, 0.3409], ["Ge", 0.7164, 0.3502, 0.5093], ["Ge", 0.6237, 0.6405, 0.6877], ["O", 0.5014, 0.0491, 0.1272], ["Ge", 0.0741, 0.843, 0.1651], ["O", 0.9856, 0.9515, 0.1789], ["Ge", 0.6641, 0.111, 0.4761], ["Ge", 0.156, 0.5506, 0.7509], ["O", 0.8841, 0.5351, 0.6806], ["O", 0.7438, 0.7087, 0.7387], ["Ge", 0.5506, 0.9946, 0.2493], ["O", 0.6537, 0.6175, 0.9539], ["O", 0.1475, 0.277, 0.689], ["O", 0.4763, 0.7302, 0.0999], ["O", 0.7571, 0.7807, 0.4903], ["Sc", 0.2315, 0.178, 0.6034], ["O", 0.2831, 0.0684, 0.0356], ["Sc", 0.7855, 0.9113, 0.1741], ["O", 0.7591, 0.0545, 0.1192], ["Ge", 0.2021, 0.9218, 0.5111], ["O", 0.1315, 0.869, 0.6539], ["Ge", 0.9634, 0.1657, 0.9866], ["Ge", 0.257, 0.1286, 0.3515], ["O", 0.6331, 0.6061, 0.5453], ["O", 0.2988, 0.4741, 0.4533], ["O", 0.4348, 0.9168, 0.3063], ["O", 0.5305, 0.4267, 0.1782], ["Ge", 0.6347, 0.7149, 0.4537], ["Ge", 0.4623, 0.7752, 0.9673], ["O", 0.035, 0.7783, 0.038], ["O", 0.3686, 0.1318, 0.6684], ["O", 0.093, 0.4542, 0.8376], ["O", 0.5241, 0.7309, 0.7079], ["O", 0.0496, 0.3949, 0.4442], ["Ge", 0.0161, 0.9606, 0.639], ["O", 0.9524, 0.0649, 0.7163], ["O", 0.1673, 0.6194, 0.4342], ["O", 0.5316, 0.8041, 0.445], ["O", 0.557, 0.3901, 0.9391], ["O", 0.3837, 0.8884, 0.966], ["O", 0.3161, 0.84, 0.5222], ["O", 0.036, 0.7433, 0.261], ["O", 0.2098, 0.8752, 0.1334], ["O", 0.37, 0.6761, 0.3312], ["Ge", 0.1638, 0.4697, 0.4811], ["Ge", 0.7203, 0.1579, 0.0361], ["Ge", 0.2592, 0.9291, 0.006], ["O", 0.3623, 0.16, 0.2593], ["O", 0.0574, 0.2341, 0.902], ["O", 0.7326, 0.0061, 0.5341], ["O", 0.1196, 0.8444, 0.4208], ["O", 0.8263, 0.9301, 0.3269], ["O", 0.9262, 0.3212, 0.7324], ["Ge", 0.6226, 0.9784, 0.8598], ["Ge", 0.3199, 0.6238, 0.4517], ["Ge", 0.8999, 0.5174, 0.237], ["Sc", 0.4961, 0.7524, 0.2567], ["O", 0.6247, 0.8826, 0.2185], ["O", 0.7638, 0.52, 0.2516], ["O", 0.2928, 0.5582, 0.7531], ["O", 0.7717, 0.4416, 0.8703], ["O", 0.537, 0.996, 0.7492], ["O", 0.6074, 0.6536, 0.3227], ["O", 0.1705, 0.9013, 0.8898], ["O", 0.9502, 0.8655, 0.7549], ["O", 0.4263, 0.2474, 0.0495], ["O", 0.5956, 0.1736, 0.5889], ["O", 0.5907, 0.8506, 0.9267], ["Ge", 0.3866, 0.6762, 0.7309], ["Ge", 0.0572, 0.3197, 0.7872], ["Ge", 0.8122, 0.9133, 0.4665], ["Sc", 0.7298, 0.7492, 0.9111], ["O", 0.9328, 0.3827, 0.2385], ["O", 0.944, 0.0243, 0.9497], ["O", 0.7568, 0.934, 0.8339], ["O", 0.8838, 0.6827, 0.8913], ["O", 0.5916, 0.5165, 0.7509], ["O", 0.0987, 0.6808, 0.7783], ["O", 0.1548, 0.0675, 0.2693], ["Ge", 0.9176, 0.6948, 0.0346], ["Ge", 0.8936, 0.98, 0.8211], ["O", 0.3831, 0.6472, 0.5775], ["O", 0.635, 0.1035, 0.9269], ["Ge", 0.6418, 0.4923, 0.8857], ["Sc", 0.9098, 0.6958, 0.7227], ["Ge", 0.542, 0.3338, 0.0722], ["Sc", 0.923, 0.2971, 0.3712], ["O", 0.6127, 0.3912, 0.4318], ["O", 0.8095, 0.7802, 0.0676], ["O", 0.2929, 0.0206, 0.441], ["O", 0.311, 0.7934, 0.7436]]}, "run_times": ["r²SCAN and HSE06 on the channel's crystal in our DFT code (4 atoms): 11 s on 16 vCPUs (Intel Xeon).", "melt, quench and vibrations of the glass with PET-MAD, 6 runs (116 atoms): 2,376 to 3,223 s each on 4 vCPUs (AMD EPYC).", "r²SCAN relaxation of the glass in our DFT code, 6 runs (116 atoms): 226 to 711 s each on 16 vCPUs (AMD EPYC, Intel Xeon).", "levels of the glass in our DFT code, once with HSE06 and twice with dielectric-dependent PBE0, 6 runs (116 atoms): 438 to 780 s each on 16 vCPUs (AMD EPYC).", "melt and quench of the insulator on the channel with PET-MAD, 10 runs (293 atoms): 1,274 to 1,779 s each on 16 vCPUs (AMD EPYC).", "r²SCAN relaxation of the stack in our DFT code, 10 runs (383 atoms): 318 to 1,146 s each on 16 vCPUs (AMD EPYC)."]}